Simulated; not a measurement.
{"property": "migration barrier of a dopant or an impurity", "host": "MoS2", "host_structure": "bulk 2H", "guest": "Ni", "defect": "interstitial Ni", "charge": 0, "unpaired_electrons": 0, "choice_of_charge": "A rough first look in r²SCAN tried the charges +2, +1 and 0. This one was taken as the lowest of those over part of the gap. It needn't be the stable one at a given Fermi level.", "definition": "The highest point of the lowest path that was found on which the guest can travel without end in at least one direction, counted from the defect's lowest form (a form is a relaxed local minimum), at a fixed charge and spin. As for diffusion in equilibrium, the path needn't pass through that form, though a guest that starts there has to get out of it first. The guest may take a host atom's site while that atom stays beside it (within 3.3 Å for the lowest form, unless the path has a lower one, and about 4.7 Å on the way, or 0.3 Å more in the larger cell). It leaves out the energy to form the defect, and any trapping at others.", "method": "Plane-wave PAW DFT in our DFT code, on the host's measured lattice (Physical Review B 65, 092105, 2002), with the supercell fixed and all atoms free, but for one far atom in each layer, whose two coordinates along the layer were fixed to keep the layers in register. Forms were relaxed from many starts and joined by climbing-image elastic bands, in r²SCAN at 420 eV, in 72 sites with one mean-value k-point. The search then went on from its low forms and hops in 192 sites with one mean-value k-point. In all it took 61 relaxations and 31 bands in r²SCAN. r²SCAN's barrier is from single points on the deciding structures, at 520 eV with 2×2×2 k-points. HSE06's adds to each of those the change from r²SCAN to HSE06 in the 72-site cell, where both relaxed the forms and the bands. HSE06 had no search of its own. The barrier has no spin polarisation. Single points at 420 eV, with the searches' k-points, then tested the lowest form and the highest saddle against r²SCAN's triplet and, if that lay under 2.5 eV above, against a start with opposite spins. Warnings about magnetism can come from those. There is no zero-point, thermal, spin–orbit or added dispersion term.", "known_errors": "Against measured barriers of interstitials, r²SCAN missed 13 in covalent semiconductors, mostly silicon, by 0.11 eV on average (at worst 0.75 too low); 5 of H, Li and He in TiO₂, SnO₂ and In₂O₃ by 0.42 eV on average (at worst 1.15 too low); and 10 loosely measured ones, most in nitrides, by 0.43 eV on average (at worst 1.15 too low). HSE06 did about as well. None was of a halogen or in HfO₂, ZrO₂ or Al₂O₃, and a measured barrier can include trapping or be along a harder direction. The search can miss a lower form or path. A second one, with other random starts and twice the effort, moved 3 of 97 barriers by over 0.1 eV. VASP, on the same structures, came within 0.02 eV of 18 r²SCAN barriers of closed-shell defects in hosts with a gap, on average, and 0.11 at worst.", "migration_barrier_eV": {"r2SCAN": 1.15, "HSE06": 1.18}, "r2SCAN_barrier_is_for_travel": "within the (0 0 1) plane", "directions": {"about": "These are r²SCAN's as relaxed, and those by extent count from form A. Directions and planes are in the conventional cell, and stand for their equivalents, which together may span more dimensions than one path does. All but the lowest had a lighter search, and so are upper bounds.", "r2SCAN_barriers_by_extent_of_travel_eV": {"within the (0 0 1) plane": 1.15}}, "path": {"about": "Structures and energies here are r²SCAN's as relaxed, before the final single points, and energies count from form A. A letter stands for all of a form's copies by symmetry, and a hop may be taken either way. Up to five of the lowest forms are listed, with those on the path. Other atoms than those named may lie well off their sites.", "forms": {"A": {"r2SCAN_energy_eV": 0.0, "is": "Ni between the sites. Nearest to the guest are 4 S at 2.09 to 2.14 Å and 1 Mo at 2.57 Å."}, "B": {"r2SCAN_energy_eV": 1.09, "is": "Ni between the sites. Nearest to the guest are 3 S at 2.19 to 2.20 Å and 3 S at 2.56 to 2.58 Å."}, "C": {"r2SCAN_energy_eV": 6.61, "is": "Ni between the sites. Nearest to the guest are 1 Mo at 1.97 Å, 2 S at 2.02 Å and 2 Mo at 2.32 to 2.36 Å."}}, "hops": [{"hop": 1, "between": ["A", "B"], "largest_moves": "Ni by 1.8 Å", "r2SCAN_energies_along_it_eV": [0.0, 0.6, 1.15, 1.11, 1.09], "is_the_highest": true}], "a_sequence_of_hops_that_repeats": [1, 1], "at_the_highest_saddle": "Nearest to the guest are 3 S at 2.14 to 2.15 Å."}, "r2SCAN_as_relaxed_by_sites_in_the_supercell_eV": {"72": 1.15, "192": 1.15, "72, for the larger cell's form and saddle": 1.15}, "structures": {"about": "The cells are the host's measured ones. The atoms are those within 4.5 Å of the guest, in Å from it, as r²SCAN relaxed them. The saddle needn't lie beside the lowest form.", "space_group": "P6_3/mmc (194)", "conventional_cell_ang": [[3.169, 0.0, 0.0], [-1.585, 2.744, 0.0], [0.0, 0.0, 12.324]], "supercell_ang": [[12.676, 0.0, 0.0], [-6.338, 10.978, 0.0], [0.0, 0.0, 24.648]], "lowest_form": ["Ni 0.00 0.00 0.00", "S 0.00 0.00 2.09", "S -1.64 -0.95 -0.99", "S 0.00 1.90 -0.99", "S 1.65 -0.95 -0.99", "Mo 0.00 0.00 -2.57", "S -3.16 0.00 2.06", "S -1.58 -2.74 2.06", "S -1.58 2.75 2.06", "S 1.59 -2.74 2.06", "S 1.58 2.75 2.06", "S 3.17 0.00 2.06", "S -3.17 1.83 -1.03", "S 0.00 -3.66 -1.03", "S 3.18 1.83 -1.03", "Mo -1.60 -0.92 3.63", "Mo 0.00 1.85 3.63", "Mo 1.60 -0.92 3.63", "Mo -3.18 0.01 -2.59", "Mo -1.58 -2.76 -2.59", "Mo -1.59 2.75 -2.59", "Mo 1.58 -2.76 -2.59", "Mo 1.60 2.75 -2.59", "Mo 3.18 0.01 -2.59"], "highest_saddle": ["Ni 0.00 0.00 0.00", "S 1.10 -1.25 1.34", "S -0.53 1.58 1.34", "S 1.09 0.63 -1.74", "S -2.05 -1.18 1.36", "S -0.48 -2.08 -1.73", "S -2.04 0.63 -1.73", "Mo 1.10 0.63 2.89", "S 2.69 1.55 1.35", "Mo -0.48 -2.12 2.92", "Mo -2.08 0.64 2.92", "Mo 1.11 -1.20 -3.30", "Mo -0.48 1.56 -3.30", "S 2.68 -2.10 -1.73", "S -0.48 3.38 -1.73", "Mo -2.07 -1.19 -3.29", "S -0.48 -3.95 1.36", "S -3.66 1.55 1.36"]}, "warnings_in_any_run_including_those_set_aside": {"cutoff_below_recommended": "The cutoff of 420 eV is below the recommended 500 eV.", "lost_moment": "An atom or the cell lost its initial magnetic moment.", "changed_spin": "The magnetic moment of an atom or the cell changed by 0.1 Bohr magnetons between two SCF runs.", "changed_orbitals": "An atom's p, d or f electrons moved to other orbitals or atoms between two SCF runs.", "neb_end_point": "The first end point has a residual force of 0.0704 eV/Å, so the barrier from this end point is underestimated."}, "run_times": ["a first look at one charge, with several r²SCAN relaxations side by side, in our DFT code (73 atoms): 783 s on 16 vCPUs (AMD EPYC).", "a stretch of the search, which is many r²SCAN relaxations and elastic bands, in our DFT code, 2 runs (73 to 193 atoms): 2,279 to 3,960 s each on 16 vCPUs (AMD EPYC).", "r²SCAN single point, in our DFT code, 2 runs (73 atoms): 19 to 22 s each on 16 vCPUs (AMD EPYC).", "r²SCAN single point, at the higher cutoff and on the finer mesh, in our DFT code, 2 runs (193 atoms): 261 to 277 s each on 16 vCPUs (AMD EPYC).", "relaxations in r²SCAN and then in HSE06, in our DFT code (73 atoms): 107 s on 16 vCPUs (AMD EPYC).", "elastic bands in r²SCAN and then in HSE06, with their ends' relaxations, in our DFT code (73 atoms): 405 s on 16 vCPUs (AMD EPYC).", "HSE06 single point, in our DFT code (73 atoms): 45 s on 16 vCPUs (AMD EPYC).", "r²SCAN single points that test a closed shell against spin-polarised states, in our DFT code (193 atoms): 538 s on 16 vCPUs (AMD EPYC).", "r²SCAN and HSE06 single points that test a closed shell against spin-polarised states, in our DFT code, 2 runs (73 atoms): 395 to 480 s each on 16 vCPUs (AMD EPYC)."]}